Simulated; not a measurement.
{"formula": "C14H14N2O6Sn", "space_group": "C2/c", "property": "spin–orbit splittings at the band edges", "method": {"name": "r²SCAN with spin–orbit coupling", "program": "dft", "known_error": "In our tests on 11 semiconductors with no atom heavier than tellurium, r²SCAN's split-off energies were typically 5% under the measured ones (in Carrier and Wei, arXiv:cond-mat/0403409), while its gaps are usually too narrow, and its spin splittings have had only one test against measurement (Sakano et al., arXiv:1205.3005)."}, "notes": ["The bands, and so the gap, were made self-consistent with spin–orbit coupling, with no atom moved.", "The crystal has an inversion, which with time reversal keeps every level twofold, so no band's spins are split.", "Coordinates of k are in the reciprocal axes of the conventional cell.", "The remaining notes are on the crystal's structure and ground state.", "In a crystal of molecules, the gap in r²SCAN+rVV10 was typically 35 to 45% narrower than by G₀W₀ in our tests."], "values": {"r²SCAN_gap_without_the_coupling_eV": 3.39, "r²SCAN_gap_with_the_coupling_eV": 3.39, "valence_top_at": "near k = (0.33, 0, 0)", "conduction_bottom_at": "zone-boundary point k = (0.5, 0.5, 0)", "valence_spin_splitting_meV": 0, "valence_spin_splitting_coefficient_α_eV_Å": 0, "conduction_spin_splitting_meV": 0, "conduction_spin_splitting_coefficient_α_eV_Å": 0}, "structure": {"cell": {"a": 9.101, "b": 13.156, "c": 12.755, "beta": 109.1}, "sites": [["N", "8f", 0.2008, 0.1197, 0.1759], ["H", "8f", 0.0474, 0.434, 0.5735], ["H", "8f", 0.0682, 0.1788, 0.8914], ["H", "8f", 0.1087, 0.1629, 0.4704], ["H", "8f", 0.1029, 0.4244, 0.3807], ["H", "8f", 0.1782, 0.0612, 0.4059], ["H", "8f", 0.1736, 0.0351, 0.6848], ["H", "8f", 0.2667, 0.184, 0.4183], ["Sn", "4e", 0, 0.1841, 0.25], ["C", "8f", 0.0513, 0.4192, 0.8991], ["C", "8f", 0.093, 0.319, 0.8857], ["C", "8f", 0.1356, 0.4974, 0.8747], ["C", "8f", 0.1585, 0.1429, 0.4064], ["C", "8f", 0.2192, 0.303, 0.8473], ["C", "8f", 0.2312, 0.3012, 0.1699], ["C", "8f", 0.2397, 0.0246, 0.1624], ["O", "8f", 0.014, 0.2408, 0.908], ["O", "8f", 0.1167, 0.3113, 0.2068], ["O", "8f", 0.1973, 0.125, 0.8522]], "relaxed_in": "r²SCAN+rVV10", "starting_structure": "a measured one from the Crystallography Open Database"}, "ground_state": {"method": "r²SCAN+rVV10", "program": "dft", "energy_above_hull_meV_per_atom": 212, "magnetic_order": "none"}, "notes_on_the_results": {"notes": ["Without the coupling, neither edge is a threefold level that lies clear of the other bands, so no split-off energy is given.", "The remaining notes are on the crystal's structure and ground state.", "Its volume ends 7% smaller than in the measured structure from which it began. The calculation leaves out thermal and zero-point expansion."]}, "run_times": {"this_property": ["r²SCAN single point, 2 runs (74 atoms): 10 s (12 k-points) and 29 s (63 k-points) on 16 vCPUs (Intel Xeon).", "r²SCAN single point with band energies, 3 runs (74 atoms, 12 k-points): from 13 s (bands at 37 k-points) to 23 s (bands at 15 k-points) on 16 vCPUs, summing to 50 s.", "r²SCAN+SOC single point with band energies (74 atoms, 12 k-points, with a search for the band edges over many further k-points): 99 s on 16 vCPUs (Intel Xeon).", "Together these used 50 vCPU-minutes."]}}